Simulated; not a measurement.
{"formula": "Ti3Zn3O", "space_group": "Fd-3m", "property": "Bader charges", "method": {"name": "r²SCAN, with Bader's analysis of the density", "program": "our DFT code", "known_error": "In our tests on over 100 crystals, our DFT code's and VASP's mean charges of an element differed by 0.01 e in the median, and by about 0.3 e at most, in perchlorates, where our DFT code's match a calculation with all the electrons."}, "notes": ["Sites are numbered by element in the order of the structure's list, and are given only where an element's atoms differ by 0.05 e or more.", "A Bader charge is not an oxidation state: in a salt it's usually smaller, and in an alloy it also counts how the atoms share the space.", "Our own script averages the atoms' charges, and gives any maximum of the density on a bond between two like atoms of a non-metal or metalloid to those atoms.", "Electrons between the atoms, as in an electride, count as an atom's unless the density has a maximum there."], "structure": {"origin_choice": 2, "cell": {"a": 11.398}, "sites": [["Ti", "48f", 0.4446, 0.125, 0.125], ["Zn", "16c", 0, 0, 0], ["Zn", "32e", 0.2093, 0.2093, 0.2093], ["O", "16d", 0.5, 0.5, 0.5]], "relaxed_in": "r²SCAN", "starting_structure": "a calculated one from the Alexandria database"}, "values": {"mean_charges_e": {"Ti": 1.17, "Zn": -0.67, "O": -1.5}, "charges_of_unlike_sites_e": {"Zn1": -0.45, "Zn2": -0.78}, "mean_basin_volumes_Å3": {"Ti": 11.5, "Zn": 16.0, "O": 10.1}}, "ground_state": {"method": "r²SCAN", "program": "our DFT code", "energy_above_hull_meV_per_atom": 0, "magnetic_order": "none"}, "run_times": {"this_property": ["Our DFT code, r²SCAN single point with Bader charges (28 atoms, 6×6×6 k-mesh): 71 s on 4 vCPUs (AMD EPYC)."]}}